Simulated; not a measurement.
{"formula": "Na2Os2O7", "space_group": "Imma", "property": "band gap", "method": {"name": "HSE06, without phonons or spin–orbit coupling", "program": "dft", "known_error": "In our one test on a magnet of a 4d or 5d metal HSE06's gap was about 2 eV wider than the measured one, and in 44 magnetic insulators of 3d metals it missed by 0.7 eV on average."}, "notes": ["Whether the gap is direct is judged in the zone of the magnetic cell, which is twice as large as the crystal's primitive cell and folds its bands.", "HSE06 with spin–orbit coupling isn't set up here for magnets.", "Spin–orbit coupling, which is left out, may change this gap.", "An atomic sphere holds only a third to three quarters of a 4d or 5d ion's spin.", "The remaining notes are on the crystal's structure and ground state.", "Without a U, r²SCAN can turn an insulating oxide or halide with moments into a metal.", "The magnetic orders were compared without spin–orbit coupling, which is strong on Os, and can change which is lowest.", "r²SCAN can give a metal moments that are too large, or that the real one lacks, and can choose the wrong order."], "caution": "Some of these results are doubtful; see the notes after them.", "structure": {"cell": {"a": 7.237, "b": 10.001, "c": 7.422}, "sites": [["Na", "4a", 0, 0, 0], ["Na", "4c", 0.25, 0.25, 0.25], ["Os", "4b", 0, 0, 0.5], ["Os", "4d", 0.25, 0.25, 0.75], ["O", "4e", 0, 0.25, 0.8204], ["O", "8h", 0, 0.0801, 0.2859], ["O", "16j", 0.2059, 0.1177, 0.5711]], "relaxed_in": "r²SCAN", "starting_structure": "a calculated one from the Alexandria database"}, "values": {"band_gap_eV": 0.74, "gap_type": "indirect", "least_direct_gap_eV": 0.82, "band_gap_with_spin_orbit_eV": null, "sizes_of_the_largest_moments_within_atomic_spheres_μB": {"Os": 0.77}}, "ground_state": {"method": "r²SCAN", "program": "dft", "energy_above_hull_meV_per_atom": 0, "band_gap_eV": 0.0, "band_gap_with_spin_orbit_eV": 0.0, "magnetic_order": "antiferromagnetic"}, "notes_on_the_results": {"notes": ["HSE06 can hold up moments and open a false gap in a compound of a 4d or 5d metal that is really a metal, as many ruthenates and molybdates are.", "The structure was relaxed as a metal's, since r²SCAN leaves it no gap."]}, "run_times": {"this_property": ["HSE06 single point with band energies, 4 runs (44 atoms, 36 k-points, spin-polarised): from 3.6 min to 5.5 min (both of those: bands at 7 k-points) on 32 vCPUs (Intel Xeon), summing to 17 min.", "PBEsol+U single point, 6 runs (44 atoms, 4 k-points, spin-polarised): 18 to 24 s each on 4 vCPUs (Intel Xeon), summing to 2.2 min.", "PBEsol+U search for the lowest filling of the orbitals (44 atoms, 4 k-points, spin-polarised, light settings): 6.4 min on 4 vCPUs (Intel Xeon).", "Together these used 9.7 vCPU-hours."]}}